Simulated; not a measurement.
{"material": "monolayer GaTe on RuO₂(110)", "family": "contacts to monolayer semiconductors", "design": {"channel": "GaTe", "contact": "RuO2", "face": null}, "system": "monolayer GaTe on RuO₂(110)", "channel": "GaTe", "contact": "RuO₂", "contact_structure": "rutile", "contact_face": "(110)", "method": "One unstrained sheet on a slab of the contact, relaxed in r²SCAN+rVV10 by our DFT code, with 0.1 eV of Gaussian smearing, from a structure that the learned potential PET-MAD had chosen and relaxed. The free sheet's HSE06 band edges, with spin–orbit shifts from r²SCAN in VASP, are placed by the electrostatic potential at the sheet's innermost atoms. The values are the cells' weighted mean.", "check_against_measurements": {"summary": "Against published spectra of 18 monolayers on clean conductors (such as those of Bruix et al.), hole barriers were 0.20 eV off (root mean square, and 0.64 at worst), and the change from one channel to another 0.13 eV off, while three monolayer transistors' electron barriers (Xing et al. and Liu et al.) were 0.16 to 0.63 eV under the calculated ones. The change from one contact to another is much less sure: in those spectra it was 0.23 eV off, no better than predicting no change (0.20), and in devices, mostly of thicker flakes that were calculated as one sheet, it was 0.34 eV off against 0.42, a gain that rests on one laboratory's series, with only 5 of 14 large calculated changes measured at half their size or more. One more measured contact gave no result, as its relaxation didn't settle. A later comparison, with one spectrum each of MoSSe, WSSe, PtTe₂, phosphorene, arsenene and PbI₂ (such as that of Sakano et al.), was worse: their hole barriers were 0.38 eV off (0.73 for phosphorene), and a change of channel 0.41 eV, against 0.73 for predicting none. Beyond those, only the dichalcogenides of Mo and W, PtSe₂, InSe and GaSe were compared. The other properties, the metallic compounds and most of the other contacts weren't.", "properties": {"electron barrier": {"bar": "missed, with an error of 0.23 eV in a change of contact in spectra, against 0.20 for predicting no change, though it met the bar in devices and, over all the spectra, for a change of channel", "least_change_taken_as_resolved": "0.45 eV"}, "hole barrier": {"bar": "missed, with an error of 0.23 eV in a change of contact in spectra, against 0.20 for predicting no change, though it met the bar in devices and, over all the spectra, for a change of channel", "least_change_taken_as_resolved": "0.45 eV"}}, "failed": {"a barrier's change between two contacts, against spectra": "an error in a change of 0.23 eV, against a bar of 0.40 and 0.20 for predicting no change, though it beat that against devices"}}, "limits": "This is an ideal, clean and static contact to an undoped sheet, unlike a metal that is evaporated straight onto one. The free sheet's edges are moved rigidly, which leaves out the contact's screening of the gap and the mixing of their states. Barriers read from transistors can be far lower. Only pure Fe, Co and Ni have spin, and no charge density wave is looked for. The sheet can shift one thin slab's work function by up to about 0.3 eV.", "definitions": "The electron barrier is the sheet's conduction edge less the Fermi level, and the hole barrier the Fermi level less its valence edge. The spacing is between the two facing planes of atoms. The work of separation parts the two without letting either relax.", "free_sheet": {"structure": "GaSe type", "lattice_A": [4.064, 4.064], "ionisation_energy_eV": 5.626, "electron_affinity_eV": 3.504}, "values": {"electron_barrier_eV": 1.4, "hole_barrier_eV": 0.723, "work_function_of_slab_underside_eV": 5.472, "vacuum_level_change_on_adding_sheet_eV": -0.573, "rigid_work_of_separation_J_per_m2": 0.422, "spacing_between_outer_planes_A": 2.358}, "cells": [{"contact_thickness": "9 planes", "contact_strains": [0.0106, -0.0077], "area_A2": 157.33, "weight": 0.5, "values": {"electron_barrier_eV": 1.409, "hole_barrier_eV": 0.714, "work_function_of_slab_underside_eV": 5.468, "vacuum_level_change_on_adding_sheet_eV": -0.559, "rigid_work_of_separation_J_per_m2": 0.423, "spacing_between_outer_planes_A": 2.354}, "largest_force_eV_per_A": 0.037, "structure_from_learned_potential": {"cell_A": [[-0.0, 7.039, 0.0], [-22.351, -3.519, 0.0], [0.0, 0.0, 30.139]], "symbols": ["Ga", "Ga", "Te", "Te", "Ga", "Ga", "Te", "Te", "Ga", "Ga", "Te", "Te", "Ga", "Ga", "Te", "Te", "Ga", "Ga", "Te", "Te", "Ga", "Ga", "Te", "Te", "Ga", "Ga", "Te", "Te", "Ga", "Ga", "Te", "Te", "Ga", "Ga", "Te", "Te", "Ga", "Ga", "Te", "Te", "Ga", "Ga", "Te", "Te", "O", "O", "O", "O", "O", "O", "O", "O", "O", "O", "O", "O", "O", "O", "O", "O", "O", "O", "O", "O", "O", "O", "O", "O", "Ru", "Ru", "Ru", "Ru", "Ru", "Ru", "Ru", "Ru", "Ru", "Ru", "Ru", "Ru", "Ru", "Ru", "Ru", "Ru", "O", "O", "O", "O", "O", "O", "O", "O", "O", "O", "O", "O", "O", "O", "O", "O", "O", "O", "O", "O", "O", "O", "O", "O", "O", "O", "O", "O", "O", "O", "O", "O", "Ru", "Ru", "Ru", "Ru", "Ru", "Ru", "Ru", "Ru", "Ru", "Ru", "Ru", "Ru", "Ru", "Ru", "Ru", "Ru", "O", "O", "O", "O", "O", "O", "O", "O", "O", "O", "O", "O", "O", "O", "O", "O", "O", "O", "O", "O", "O", "O", "O", "O", "O", "O", "O", "O", "O", "O", "O", "O", "Ru", "Ru", "Ru", "Ru", "Ru", "Ru", "Ru", "Ru", "Ru", "Ru", "Ru", "Ru", "Ru", "Ru", "Ru", "Ru", "O", "O", "O", "O", "O", "O", "O", "O"], "positions_A": [[-31.908, 3.984, 21.797], [-31.917, 3.99, 19.362], [-31.898, 6.372, 23.0], [-31.976, 6.382, 18.232], [-27.908, 4.01, 21.807], [-27.908, 4.041, 19.392], [-27.836, 6.387, 23.011], [-27.875, 6.327, 18.064], [-29.862, 7.582, 21.741], [-29.884, 7.572, 19.302], [-29.894, 9.872, 23.12], [-29.89, 9.92, 18.019], [-23.792, 4.038, 21.677], [-23.795, 4.031, 19.238], [-23.823, 6.334, 23.037], [-23.768, 6.37, 17.925], [-25.803, 7.508, 21.681], [-25.817, 7.519, 19.236], [-25.804, 9.863, 22.948], [-25.901, 9.929, 18.115], [-19.697, 3.997, 21.732], [-19.696, 3.988, 19.295], [-19.741, 6.335, 23.025], [-19.713, 6.359, 18.085], [-21.797, 7.476, 21.762], [-21.757, 7.478, 19.339], [-21.772, 9.869, 22.948], [-21.73, 9.811, 18.112], [-15.684, 3.969, 21.804], [-15.656, 3.964, 19.369], [-15.663, 6.358, 23.011], [-15.614, 6.354, 18.246], [-17.714, 7.554, 21.782], [-17.703, 7.546, 19.356], [-17.722, 9.874, 23.099], [-17.675, 9.854, 18.013], [-11.647, 4.046, 21.845], [-11.659, 4.051, 19.422], [-11.582, 6.382, 23.136], [-11.598, 6.357, 18.098], [-13.582, 7.567, 21.829], [-13.583, 7.556, 19.401], [-13.654, 9.891, 23.139], [-13.624, 9.876, 18.094], [-2.741, 5.618, 15.628], [-0.053, 0.116, 15.628], [-5.614, 4.459, 15.657], [-8.366, 3.055, 15.634], [-11.178, 1.752, 15.66], [-13.971, 0.447, 15.659], [-16.781, -0.854, 15.631], [-19.528, -2.26, 15.646], [-0.509, 4.622, 14.526], [-20.089, 2.418, 14.536], [-3.332, 3.281, 14.517], [-6.116, 1.976, 14.529], [-8.91, 0.644, 14.517], [-11.705, -0.666, 14.518], [-14.492, -1.981, 14.535], [-17.279, 3.737, 14.503], [-2.29, 1.102, 14.523], [-21.818, -1.079, 14.517], [-5.061, -0.218, 14.533], [-7.87, 5.503, 14.504], [-10.656, 4.181, 14.535], [-13.445, 2.866, 14.518], [-16.238, 1.557, 14.52], [-19.035, 0.226, 14.53], [-1.398, 6.382, 14.516], [-20.953, -2.848, 14.52], [-4.194, 5.049, 14.52], [-6.986, 3.746, 14.523], [-9.782, 2.411, 14.517], [-12.574, 1.099, 14.538], [-15.364, -0.211, 14.518], [-18.162, -1.544, 14.519], [-1.399, 2.862, 14.412], [-20.95, 0.666, 14.378], [-4.202, 1.536, 14.378], [-6.989, 0.214, 14.395], [-9.787, -1.103, 14.38], [-12.574, 4.62, 14.383], [-15.362, 3.305, 14.38], [-18.159, 1.987, 14.397], [-2.794, 5.719, 13.235], [0.0, 0.0, 13.235], [-5.588, 4.399, 13.235], [-8.382, 3.08, 13.235], [-11.176, 1.76, 13.235], [-13.97, 0.44, 13.235], [-16.763, -0.88, 13.235], [-19.557, -2.2, 13.235], [-4.191, 1.54, 12.516], [-1.397, 2.86, 12.516], [-6.985, 0.22, 12.516], [-9.779, -1.1, 12.516], [-12.572, 4.619, 12.516], [-15.366, 3.299, 12.516], [-18.16, 1.98, 12.516], [-20.954, 0.66, 12.516], [-1.941, 0.453, 11.289], [-21.498, -1.747, 11.289], [-4.734, 6.172, 11.289], [-7.528, 4.852, 11.289], [-10.322, 3.532, 11.289], [-13.116, 2.213, 11.289], [-15.91, 0.893, 11.289], [-18.704, -0.427, 11.289], [-3.647, 3.946, 11.289], [-0.853, 5.266, 11.289], [-6.441, 2.627, 11.289], [-9.235, 1.307, 11.289], [-12.029, -0.013, 11.289], [-14.823, -1.333, 11.289], [-17.617, -2.652, 11.289], [-20.411, 3.066, 11.289], [-2.794, 2.2, 11.286], [0.0, 3.519, 11.286], [-5.588, 0.88, 11.286], [-8.382, -0.44, 11.286], [-11.176, -1.76, 11.286], [-13.97, 3.959, 11.286], [-16.763, 2.64, 11.286], [-19.557, 1.32, 11.286], [-2.794, 5.719, 11.286], [0.0, 0.0, 11.286], [-5.588, 4.399, 11.286], [-8.382, 3.08, 11.286], [-11.176, 1.76, 11.286], [-13.97, 0.44, 11.286], [-16.763, -0.88, 11.286], [-19.557, -2.2, 11.286], [-4.191, 1.54, 10.023], [-1.397, 2.86, 10.023], [-6.985, 0.22, 10.023], [-9.779, -1.1, 10.023], [-12.572, 4.619, 10.023], [-15.366, 3.299, 10.023], [-18.16, 1.98, 10.023], [-20.954, 0.66, 10.023], [-5.588, 4.399, 9.372], [-2.794, 5.719, 9.372], [-8.382, 3.08, 9.372], [-11.176, 1.76, 9.372], [-13.97, 0.44, 9.372], [-16.763, -0.88, 9.372], [-19.557, -2.2, 9.372], [0.0, 0.0, 9.372], [-3.338, 3.312, 8.038], [-0.544, 4.632, 8.038], [-6.131, 1.993, 8.038], [-8.925, 0.673, 8.038], [-11.719, -0.647, 8.038], [-14.513, -1.967, 8.038], [-17.307, 3.752, 8.038], [-20.101, 2.433, 8.038], [-5.044, -0.233, 8.038], [-2.25, 1.087, 8.038], [-7.838, 5.486, 8.038], [-10.632, 4.166, 8.038], [-13.426, 2.846, 8.038], [-16.22, 1.527, 8.038], [-19.014, 0.207, 8.038], [-21.808, -1.113, 8.038], [-4.191, 5.059, 8.111], [-1.397, 6.379, 8.111], [-6.985, 3.739, 8.111], [-9.779, 2.42, 8.111], [-12.572, 1.1, 8.111], [-15.366, -0.22, 8.111], [-18.16, -1.54, 8.111], [-20.954, -2.86, 8.111], [-4.191, 1.54, 8.111], [-1.397, 2.86, 8.111], [-6.985, 0.22, 8.111], [-9.779, -1.1, 8.111], [-12.572, 4.619, 8.111], [-15.366, 3.299, 8.111], [-18.16, 1.98, 8.111], [-20.954, 0.66, 8.111], [-5.588, 4.399, 7.0], [-2.794, 5.719, 7.0], [-8.382, 3.08, 7.0], [-11.176, 1.76, 7.0], [-13.97, 0.44, 7.0], [-16.763, -0.88, 7.0], [-19.557, -2.2, 7.0], [0.0, 0.0, 7.0]]}, "structure_after_dft": {"cell_A": [[-0.0, 7.039, 0.0], [-22.351, -3.519, 0.0], [0.0, 0.0, 30.139]], "symbols": ["Ga", "Ga", "Te", "Te", "Ga", "Ga", "Te", "Te", "Ga", "Ga", "Te", "Te", "Ga", "Ga", "Te", "Te", "Ga", "Ga", "Te", "Te", "Ga", "Ga", "Te", "Te", "Ga", "Ga", "Te", "Te", "Ga", "Ga", "Te", "Te", "Ga", "Ga", "Te", "Te", "Ga", "Ga", "Te", "Te", "Ga", "Ga", "Te", "Te", "O", "O", "O", "O", "O", "O", "O", "O", "O", "O", "O", "O", "O", "O", "O", "O", "O", "O", "O", "O", "O", "O", "O", "O", "Ru", "Ru", "Ru", "Ru", "Ru", "Ru", "Ru", "Ru", "Ru", "Ru", "Ru", "Ru", "Ru", "Ru", "Ru", "Ru", "O", "O", "O", "O", "O", "O", "O", "O", "O", "O", "O", "O", "O", "O", "O", "O", "O", "O", "O", "O", "O", "O", "O", "O", "O", "O", "O", "O", "O", "O", "O", "O", "Ru", "Ru", "Ru", "Ru", "Ru", "Ru", "Ru", "Ru", "Ru", "Ru", "Ru", "Ru", "Ru", "Ru", "Ru", "Ru", "O", "O", "O", "O", "O", "O", "O", "O", "O", "O", "O", "O", "O", "O", "O", "O", "O", "O", "O", "O", "O", "O", "O", "O", "O", "O", "O", "O", "O", "O", "O", "O", "Ru", "Ru", "Ru", "Ru", "Ru", "Ru", "Ru", "Ru", "Ru", "Ru", "Ru", "Ru", "Ru", "Ru", "Ru", "Ru", "O", "O", "O", "O", "O", "O", "O", "O"], "positions_A": [[-31.905, 3.973, 21.714], [-31.903, 3.979, 19.277], [-31.891, 6.372, 22.885], [-31.976, 6.39, 18.184], [-27.922, 4.005, 21.745], [-27.931, 4.044, 19.337], [-27.828, 6.397, 22.901], [-27.872, 6.31, 17.98], [-29.854, 7.601, 21.655], [-29.867, 7.594, 19.213], [-29.902, 9.871, 23.051], [-29.881, 9.94, 17.898], [-23.801, 4.076, 21.59], [-23.803, 4.069, 19.15], [-23.842, 6.342, 22.976], [-23.776, 6.372, 17.748], [-25.789, 7.499, 21.574], [-25.804, 7.51, 19.122], [-25.8, 9.859, 22.828], [-25.912, 9.946, 18.058], [-19.693, 4.001, 21.638], [-19.685, 4.008, 19.198], [-19.765, 6.336, 22.927], [-19.74, 6.387, 18.007], [-21.831, 7.469, 21.687], [-21.801, 7.461, 19.261], [-21.782, 9.878, 22.821], [-21.748, 9.813, 18.07], [-15.705, 3.952, 21.734], [-15.678, 3.941, 19.299], [-15.673, 6.354, 22.902], [-15.649, 6.347, 18.201], [-17.734, 7.566, 21.721], [-17.729, 7.568, 19.298], [-17.742, 9.88, 23.03], [-17.695, 9.836, 17.895], [-11.656, 4.043, 21.776], [-11.669, 4.064, 19.358], [-11.588, 6.384, 23.04], [-11.597, 6.35, 18.006], [-13.587, 7.564, 21.739], [-13.583, 7.562, 19.307], [-13.664, 9.882, 23.048], [-13.636, 9.893, 18.007], [-2.745, 5.606, 15.606], [-0.047, 0.113, 15.598], [-5.628, 4.508, 15.777], [-8.365, 3.076, 15.571], [-11.157, 1.76, 15.677], [-13.986, 0.434, 15.655], [-16.777, -0.878, 15.572], [-19.511, -2.316, 15.752], [-0.515, 4.629, 14.514], [-20.09, 2.439, 14.51], [-3.344, 3.28, 14.517], [-6.112, 1.996, 14.533], [-8.914, 0.651, 14.499], [-11.707, -0.647, 14.485], [-14.496, -1.975, 14.512], [-17.286, 3.737, 14.48], [-2.283, 1.091, 14.515], [-21.804, -1.081, 14.518], [-5.055, -0.242, 14.512], [-7.856, 5.502, 14.479], [-10.648, 4.175, 14.514], [-13.434, 2.85, 14.486], [-16.23, 1.55, 14.502], [-19.034, 0.206, 14.536], [-1.401, 6.38, 14.51], [-20.929, -2.823, 14.533], [-4.22, 5.019, 14.539], [-6.937, 3.774, 14.542], [-9.781, 2.405, 14.521], [-12.567, 1.103, 14.526], [-15.364, -0.205, 14.518], [-18.204, -1.57, 14.539], [-1.398, 2.86, 14.465], [-20.949, 0.674, 14.379], [-4.199, 1.524, 14.38], [-6.984, 0.218, 14.418], [-9.784, -1.103, 14.386], [-12.571, 4.621, 14.391], [-15.359, 3.304, 14.387], [-18.161, 1.984, 14.421], [-2.794, 5.719, 13.234], [0.0, 0.0, 13.234], [-5.588, 4.399, 13.234], [-8.382, 3.08, 13.234], [-11.176, 1.76, 13.234], [-13.97, 0.44, 13.234], [-16.763, -0.88, 13.234], [-19.557, -2.2, 13.234], [-4.191, 1.54, 12.529], [-1.397, 2.86, 12.529], [-6.985, 0.22, 12.529], [-9.779, -1.1, 12.529], [-12.572, 4.619, 12.529], [-15.366, 3.299, 12.529], [-18.16, 1.98, 12.529], [-20.954, 0.66, 12.529], [-1.941, 0.453, 11.309], [-21.498, -1.747, 11.309], [-4.734, 6.172, 11.309], [-7.528, 4.852, 11.309], [-10.322, 3.532, 11.309], [-13.116, 2.213, 11.309], [-15.91, 0.893, 11.309], [-18.704, -0.427, 11.309], [-3.647, 3.946, 11.309], [-0.853, 5.266, 11.309], [-6.441, 2.627, 11.309], [-9.235, 1.307, 11.309], [-12.029, -0.013, 11.309], [-14.823, -1.333, 11.309], [-17.617, -2.652, 11.309], [-20.411, 3.066, 11.309], [-2.794, 2.2, 11.308], [0.0, 3.519, 11.308], [-5.588, 0.88, 11.308], [-8.382, -0.44, 11.308], [-11.176, -1.76, 11.308], [-13.97, 3.959, 11.308], [-16.763, 2.64, 11.308], [-19.557, 1.32, 11.308], [-2.794, 5.719, 11.308], [0.0, 0.0, 11.308], [-5.588, 4.399, 11.308], [-8.382, 3.08, 11.308], [-11.176, 1.76, 11.308], [-13.97, 0.44, 11.308], [-16.763, -0.88, 11.308], [-19.557, -2.2, 11.308], [-4.191, 1.54, 10.052], [-1.397, 2.86, 10.052], [-6.985, 0.22, 10.052], [-9.779, -1.1, 10.052], [-12.572, 4.619, 10.052], [-15.366, 3.299, 10.052], [-18.16, 1.98, 10.052], [-20.954, 0.66, 10.052], [-5.588, 4.399, 9.42], [-2.794, 5.719, 9.42], [-8.382, 3.08, 9.42], [-11.176, 1.76, 9.42], [-13.97, 0.44, 9.42], [-16.763, -0.88, 9.42], [-19.557, -2.2, 9.42], [0.0, 0.0, 9.42], [-3.338, 3.312, 8.084], [-0.544, 4.632, 8.084], [-6.131, 1.993, 8.084], [-8.925, 0.673, 8.084], [-11.719, -0.647, 8.084], [-14.513, -1.967, 8.084], [-17.307, 3.752, 8.084], [-20.101, 2.433, 8.084], [-5.044, -0.233, 8.084], [-2.25, 1.087, 8.084], [-7.838, 5.486, 8.084], [-10.632, 4.166, 8.084], [-13.426, 2.846, 8.084], [-16.22, 1.527, 8.084], [-19.014, 0.207, 8.084], [-21.808, -1.113, 8.084], [-4.191, 5.059, 8.15], [-1.397, 6.379, 8.15], [-6.985, 3.739, 8.15], [-9.779, 2.42, 8.15], [-12.572, 1.1, 8.15], [-15.366, -0.22, 8.15], [-18.16, -1.54, 8.15], [-20.954, -2.86, 8.15], [-4.191, 1.54, 8.15], [-1.397, 2.86, 8.15], [-6.985, 0.22, 8.15], [-9.779, -1.1, 8.15], [-12.572, 4.619, 8.15], [-15.366, 3.299, 8.15], [-18.16, 1.98, 8.15], [-20.954, 0.66, 8.15], [-5.588, 4.399, 7.051], [-2.794, 5.719, 7.051], [-8.382, 3.08, 7.051], [-11.176, 1.76, 7.051], [-13.97, 0.44, 7.051], [-16.763, -0.88, 7.051], [-19.557, -2.2, 7.051], [0.0, 0.0, 7.051]]}}, {"contact_thickness": "12 planes", "contact_strains": [0.0106, -0.0077], "area_A2": 157.33, "weight": 0.5, "values": {"electron_barrier_eV": 1.391, "hole_barrier_eV": 0.731, "work_function_of_slab_underside_eV": 5.477, "vacuum_level_change_on_adding_sheet_eV": -0.586, "rigid_work_of_separation_J_per_m2": 0.421, "spacing_between_outer_planes_A": 2.363}, "largest_force_eV_per_A": 0.026, "structure_from_learned_potential": {"cell_A": [[-0.0, 7.039, 0.0], [-22.351, -3.519, 0.0], [0.0, 0.0, 33.314]], "symbols": ["Ga", "Ga", "Te", "Te", "Ga", "Ga", "Te", "Te", "Ga", "Ga", "Te", "Te", "Ga", "Ga", "Te", "Te", "Ga", "Ga", "Te", "Te", "Ga", "Ga", "Te", "Te", "Ga", "Ga", "Te", "Te", "Ga", "Ga", "Te", "Te", "Ga", "Ga", "Te", "Te", "Ga", "Ga", "Te", "Te", "Ga", "Ga", "Te", "Te", "O", "O", "O", "O", "O", "O", "O", "O", "O", "O", "O", "O", "O", "O", "O", "O", "O", "O", "O", "O", "O", "O", "O", "O", "Ru", "Ru", "Ru", "Ru", "Ru", "Ru", "Ru", "Ru", "Ru", "Ru", "Ru", "Ru", "Ru", "Ru", "Ru", "Ru", "O", "O", "O", "O", "O", "O", "O", "O", "O", "O", "O", "O", "O", "O", "O", "O", "O", "O", "O", "O", "O", "O", "O", "O", "O", "O", "O", "O", "O", "O", "O", "O", "Ru", "Ru", "Ru", "Ru", "Ru", "Ru", "Ru", "Ru", "Ru", "Ru", "Ru", "Ru", "Ru", "Ru", "Ru", "Ru", "O", "O", "O", "O", "O", "O", "O", "O", "O", "O", "O", "O", "O", "O", "O", "O", "O", "O", "O", "O", "O", "O", "O", "O", "O", "O", "O", "O", "O", "O", "O", "O", "Ru", "Ru", "Ru", "Ru", "Ru", "Ru", "Ru", "Ru", "Ru", "Ru", "Ru", "Ru", "Ru", "Ru", "Ru", "Ru", "O", "O", "O", "O", "O", "O", "O", "O", "O", "O", "O", "O", "O", "O", "O", "O", "O", "O", "O", "O", "O", "O", "O", "O", "O", "O", "O", "O", "O", "O", "O", "O", "Ru", "Ru", "Ru", "Ru", "Ru", "Ru", "Ru", "Ru", "Ru", "Ru", "Ru", "Ru", "Ru", "Ru", "Ru", "Ru", "O", "O", "O", "O", "O", "O", "O", "O"], "positions_A": [[-42.068, 0.461, 24.901], [-42.067, 0.452, 22.465], [-42.114, 2.8, 26.192], [-42.081, 2.824, 21.258], [-38.057, 0.432, 24.978], [-38.028, 0.428, 22.543], [-38.035, 2.822, 26.185], [-37.982, 2.819, 21.421], [-40.084, 4.02, 24.955], [-40.071, 4.012, 22.529], [-40.095, 6.339, 26.272], [-40.045, 6.318, 21.183], [-34.017, 0.511, 25.021], [-34.029, 0.516, 22.597], [-33.952, 2.847, 26.312], [-33.969, 2.823, 21.274], [-35.952, 4.033, 25.007], [-35.951, 4.021, 22.579], [-36.024, 6.357, 26.314], [-35.994, 6.341, 21.27], [-29.881, 0.526, 24.914], [-29.904, 0.518, 22.475], [-29.912, 2.816, 26.295], [-29.913, 2.865, 21.19], [-31.926, 3.967, 24.972], [-31.936, 3.975, 22.537], [-31.916, 6.356, 26.175], [-31.996, 6.367, 21.406], [-25.822, 0.452, 24.844], [-25.838, 0.464, 22.4], [-25.822, 2.807, 26.11], [-25.924, 2.876, 21.283], [-27.93, 3.992, 24.976], [-27.932, 4.025, 22.562], [-27.852, 6.37, 26.179], [-27.898, 6.312, 21.233], [-21.819, 0.419, 24.927], [-21.779, 0.423, 22.505], [-21.794, 2.813, 26.112], [-21.748, 2.755, 21.277], [-23.81, 4.022, 24.837], [-23.813, 4.016, 22.399], [-23.844, 6.315, 26.202], [-23.788, 6.355, 21.086], [-2.741, 5.619, 18.801], [-0.053, 0.117, 18.799], [-5.614, 4.457, 18.83], [-8.367, 3.056, 18.808], [-11.178, 1.752, 18.833], [-13.97, 0.445, 18.833], [-16.782, -0.851, 18.803], [-19.527, -2.261, 18.818], [-0.509, 4.622, 17.699], [-20.089, 2.419, 17.708], [-3.332, 3.281, 17.689], [-6.116, 1.976, 17.702], [-8.91, 0.644, 17.69], [-11.704, -0.666, 17.692], [-14.492, -1.981, 17.708], [-17.278, 3.738, 17.675], [-2.29, 1.102, 17.696], [-21.817, -1.078, 17.691], [-5.061, -0.219, 17.706], [-7.87, 5.502, 17.677], [-10.656, 4.181, 17.708], [-13.444, 2.866, 17.692], [-16.238, 1.558, 17.694], [-19.035, 0.228, 17.704], [-1.398, 6.382, 17.687], [-20.953, -2.848, 17.692], [-4.194, 5.048, 17.692], [-6.986, 3.745, 17.696], [-9.781, 2.411, 17.69], [-12.574, 1.099, 17.711], [-15.364, -0.211, 17.691], [-18.162, -1.542, 17.691], [-1.399, 2.862, 17.585], [-20.949, 0.667, 17.551], [-4.202, 1.536, 17.551], [-6.99, 0.214, 17.568], [-9.787, -1.103, 17.553], [-12.574, 4.62, 17.556], [-15.362, 3.305, 17.553], [-18.158, 1.988, 17.57], [-2.794, 5.719, 16.405], [0.0, 0.0, 16.405], [-5.588, 4.399, 16.405], [-8.382, 3.08, 16.405], [-11.176, 1.76, 16.405], [-13.97, 0.44, 16.405], [-16.763, -0.88, 16.405], [-19.557, -2.2, 16.405], [-4.191, 1.54, 15.69], [-1.397, 2.86, 15.69], [-6.985, 0.22, 15.69], [-9.779, -1.1, 15.69], [-12.572, 4.619, 15.69], [-15.366, 3.299, 15.69], [-18.16, 1.98, 15.69], [-20.954, 0.66, 15.69], [-1.941, 0.453, 14.459], [-21.498, -1.747, 14.459], [-4.734, 6.172, 14.459], [-7.528, 4.852, 14.459], [-10.322, 3.532, 14.459], [-13.116, 2.213, 14.459], [-15.91, 0.893, 14.459], [-18.704, -0.427, 14.459], [-3.647, 3.946, 14.459], [-0.853, 5.266, 14.459], [-6.441, 2.627, 14.459], [-9.235, 1.307, 14.459], [-12.029, -0.013, 14.459], [-14.823, -1.333, 14.459], [-17.617, -2.652, 14.459], [-20.411, 3.066, 14.459], [-2.794, 2.2, 14.464], [0.0, 3.519, 14.464], [-5.588, 0.88, 14.464], [-8.382, -0.44, 14.464], [-11.176, -1.76, 14.464], [-13.97, 3.959, 14.464], [-16.763, 2.64, 14.464], [-19.557, 1.32, 14.464], [-2.794, 5.719, 14.464], [0.0, 0.0, 14.464], [-5.588, 4.399, 14.464], [-8.382, 3.08, 14.464], [-11.176, 1.76, 14.464], [-13.97, 0.44, 14.464], [-16.763, -0.88, 14.464], [-19.557, -2.2, 14.464], [-4.191, 1.54, 13.228], [-1.397, 2.86, 13.228], [-6.985, 0.22, 13.228], [-9.779, -1.1, 13.228], [-12.572, 4.619, 13.228], [-15.366, 3.299, 13.228], [-18.16, 1.98, 13.228], [-20.954, 0.66, 13.228], [-5.588, 4.399, 12.517], [-2.794, 5.719, 12.517], [-8.382, 3.08, 12.517], [-11.176, 1.76, 12.517], [-13.97, 0.44, 12.517], [-16.763, -0.88, 12.517], [-19.557, -2.2, 12.517], [0.0, 0.0, 12.517], [-3.338, 3.312, 11.29], [-0.544, 4.632, 11.29], [-6.131, 1.993, 11.29], [-8.925, 0.673, 11.29], [-11.719, -0.647, 11.29], [-14.513, -1.967, 11.29], [-17.307, 3.752, 11.29], [-20.101, 2.433, 11.29], [-5.044, -0.233, 11.29], [-2.25, 1.087, 11.29], [-7.838, 5.486, 11.29], [-10.632, 4.166, 11.29], [-13.426, 2.846, 11.29], [-16.22, 1.527, 11.29], [-19.014, 0.207, 11.29], [-21.808, -1.113, 11.29], [-4.191, 5.059, 11.281], [-1.397, 6.379, 11.281], [-6.985, 3.739, 11.281], [-9.779, 2.42, 11.281], [-12.572, 1.1, 11.281], [-15.366, -0.22, 11.281], [-18.16, -1.54, 11.281], [-20.954, -2.86, 11.281], [-4.191, 1.54, 11.281], [-1.397, 2.86, 11.281], [-6.985, 0.22, 11.281], [-9.779, -1.1, 11.281], [-12.572, 4.619, 11.281], [-15.366, 3.299, 11.281], [-18.16, 1.98, 11.281], [-20.954, 0.66, 11.281], [-5.588, 4.399, 10.026], [-2.794, 5.719, 10.026], [-8.382, 3.08, 10.026], [-11.176, 1.76, 10.026], [-13.97, 0.44, 10.026], [-16.763, -0.88, 10.026], [-19.557, -2.2, 10.026], [0.0, 0.0, 10.026], [-6.985, 0.22, 9.371], [-4.191, 1.54, 9.371], [-9.779, -1.1, 9.371], [-12.572, 4.619, 9.371], [-15.366, 3.299, 9.371], [-18.16, 1.98, 9.371], [-20.954, 0.66, 9.371], [-1.397, 2.86, 9.371], [-4.734, 6.172, 8.04], [-1.941, 0.453, 8.04], [-7.528, 4.852, 8.04], [-10.322, 3.532, 8.04], [-13.116, 2.213, 8.04], [-15.91, 0.893, 8.04], [-18.704, -0.427, 8.04], [-21.498, -1.747, 8.04], [-6.441, 2.627, 8.04], [-3.647, 3.946, 8.04], [-9.235, 1.307, 8.04], [-12.029, -0.013, 8.04], [-14.823, -1.333, 8.04], [-17.617, -2.652, 8.04], [-20.411, 3.066, 8.04], [-0.853, 5.266, 8.04], [-5.588, 0.88, 8.112], [-2.794, 2.2, 8.112], [-8.382, -0.44, 8.112], [-11.176, -1.76, 8.112], [-13.97, 3.959, 8.112], [-16.763, 2.64, 8.112], [-19.557, 1.32, 8.112], [0.0, 3.519, 8.112], [-5.588, 4.399, 8.112], [-2.794, 5.719, 8.112], [-8.382, 3.08, 8.112], [-11.176, 1.76, 8.112], [-13.97, 0.44, 8.112], [-16.763, -0.88, 8.112], [-19.557, -2.2, 8.112], [0.0, 0.0, 8.112], [-6.985, 0.22, 7.0], [-4.191, 1.54, 7.0], [-9.779, -1.1, 7.0], [-12.572, 4.619, 7.0], [-15.366, 3.299, 7.0], [-18.16, 1.98, 7.0], [-20.954, 0.66, 7.0], [-1.397, 2.86, 7.0]]}, "structure_after_dft": {"cell_A": [[-0.0, 7.039, 0.0], [-22.351, -3.519, 0.0], [0.0, 0.0, 33.314]], "symbols": ["Ga", "Ga", "Te", "Te", "Ga", "Ga", "Te", "Te", "Ga", "Ga", "Te", "Te", "Ga", "Ga", "Te", "Te", "Ga", "Ga", "Te", "Te", "Ga", "Ga", "Te", "Te", "Ga", "Ga", "Te", "Te", "Ga", "Ga", "Te", "Te", "Ga", "Ga", "Te", "Te", "Ga", "Ga", "Te", "Te", "Ga", "Ga", "Te", "Te", "O", "O", "O", "O", "O", "O", "O", "O", "O", "O", "O", "O", "O", "O", "O", "O", "O", "O", "O", "O", "O", "O", "O", "O", "Ru", "Ru", "Ru", "Ru", "Ru", "Ru", "Ru", "Ru", "Ru", "Ru", "Ru", "Ru", "Ru", "Ru", "Ru", "Ru", "O", "O", "O", "O", "O", "O", "O", "O", "O", "O", "O", "O", "O", "O", "O", "O", "O", "O", "O", "O", "O", "O", "O", "O", "O", "O", "O", "O", "O", "O", "O", "O", "Ru", "Ru", "Ru", "Ru", "Ru", "Ru", "Ru", "Ru", "Ru", "Ru", "Ru", "Ru", "Ru", "Ru", "Ru", "Ru", "O", "O", "O", "O", "O", "O", "O", "O", "O", "O", "O", "O", "O", "O", "O", "O", "O", "O", "O", "O", "O", "O", "O", "O", "O", "O", "O", "O", "O", "O", "O", "O", "Ru", "Ru", "Ru", "Ru", "Ru", "Ru", "Ru", "Ru", "Ru", "Ru", "Ru", "Ru", "Ru", "Ru", "Ru", "Ru", "O", "O", "O", "O", "O", "O", "O", "O", "O", "O", "O", "O", "O", "O", "O", "O", "O", "O", "O", "O", "O", "O", "O", "O", "O", "O", "O", "O", "O", "O", "O", "O", "Ru", "Ru", "Ru", "Ru", "Ru", "Ru", "Ru", "Ru", "Ru", "Ru", "Ru", "Ru", "Ru", "Ru", "Ru", "Ru", "O", "O", "O", "O", "O", "O", "O", "O"], "positions_A": [[-42.06, 0.462, 24.802], [-42.053, 0.466, 22.362], [-42.131, 2.798, 26.088], [-42.104, 2.846, 21.172], [-38.072, 0.415, 24.901], [-38.045, 0.404, 22.466], [-38.042, 2.816, 26.071], [-38.012, 2.808, 21.366], [-40.099, 4.028, 24.884], [-40.093, 4.028, 22.46], [-40.11, 6.341, 26.194], [-40.06, 6.298, 21.059], [-34.022, 0.507, 24.947], [-34.034, 0.526, 22.529], [-33.956, 2.848, 26.212], [-33.965, 2.813, 21.178], [-35.955, 4.027, 24.91], [-35.949, 4.025, 22.479], [-36.032, 6.346, 26.216], [-36.002, 6.355, 21.178], [-29.871, 0.545, 24.826], [-29.886, 0.538, 22.385], [-29.916, 2.818, 26.218], [-29.9, 2.884, 21.071], [-31.922, 3.958, 24.886], [-31.921, 3.965, 22.449], [-31.908, 6.356, 26.06], [-31.992, 6.373, 21.35], [-25.804, 0.444, 24.74], [-25.821, 0.455, 22.289], [-25.814, 2.804, 25.992], [-25.929, 2.889, 21.222], [-27.936, 3.99, 24.91], [-27.947, 4.028, 22.501], [-27.842, 6.38, 26.069], [-27.891, 6.296, 21.148], [-21.844, 0.414, 24.848], [-21.817, 0.404, 22.422], [-21.798, 2.821, 25.985], [-21.763, 2.754, 21.227], [-23.815, 4.058, 24.751], [-23.818, 4.049, 22.311], [-23.855, 6.324, 26.138], [-23.793, 6.355, 20.915], [-2.745, 5.604, 18.767], [-0.057, 0.121, 18.773], [-5.625, 4.502, 18.929], [-8.364, 3.077, 18.737], [-11.157, 1.754, 18.837], [-13.983, 0.44, 18.811], [-16.775, -0.872, 18.74], [-19.516, -2.307, 18.873], [-0.515, 4.628, 17.677], [-20.092, 2.434, 17.68], [-3.343, 3.278, 17.68], [-6.112, 1.993, 17.696], [-8.912, 0.651, 17.662], [-11.703, -0.651, 17.656], [-14.494, -1.973, 17.677], [-17.282, 3.738, 17.647], [-2.285, 1.091, 17.676], [-21.808, -1.083, 17.68], [-5.057, -0.241, 17.678], [-7.857, 5.502, 17.642], [-10.648, 4.174, 17.676], [-13.434, 2.854, 17.658], [-16.231, 1.553, 17.666], [-19.033, 0.21, 17.698], [-1.402, 6.379, 17.671], [-20.944, -2.832, 17.691], [-4.217, 5.018, 17.7], [-6.94, 3.772, 17.701], [-9.778, 2.406, 17.679], [-12.564, 1.103, 17.694], [-15.364, -0.201, 17.677], [-18.192, -1.565, 17.694], [-1.399, 2.858, 17.624], [-20.95, 0.671, 17.54], [-4.2, 1.524, 17.541], [-6.984, 0.217, 17.578], [-9.782, -1.104, 17.549], [-12.57, 4.622, 17.552], [-15.358, 3.306, 17.549], [-18.161, 1.986, 17.583], [-2.794, 5.719, 16.395], [0.0, 0.0, 16.395], [-5.588, 4.399, 16.395], [-8.382, 3.08, 16.395], [-11.176, 1.76, 16.395], [-13.97, 0.44, 16.395], [-16.763, -0.88, 16.395], [-19.557, -2.2, 16.395], [-4.191, 1.54, 15.695], [-1.397, 2.86, 15.695], [-6.985, 0.22, 15.695], [-9.779, -1.1, 15.695], [-12.572, 4.619, 15.695], [-15.366, 3.299, 15.695], [-18.16, 1.98, 15.695], [-20.954, 0.66, 15.695], [-1.941, 0.453, 14.472], [-21.498, -1.747, 14.472], [-4.734, 6.172, 14.472], [-7.528, 4.852, 14.472], [-10.322, 3.532, 14.472], [-13.116, 2.213, 14.472], [-15.91, 0.893, 14.472], [-18.704, -0.427, 14.472], [-3.647, 3.946, 14.472], [-0.853, 5.266, 14.472], [-6.441, 2.627, 14.472], [-9.235, 1.307, 14.472], [-12.029, -0.013, 14.472], [-14.823, -1.333, 14.472], [-17.617, -2.652, 14.472], [-20.411, 3.066, 14.472], [-2.794, 2.2, 14.474], [0.0, 3.519, 14.474], [-5.588, 0.88, 14.474], [-8.382, -0.44, 14.474], [-11.176, -1.76, 14.474], [-13.97, 3.959, 14.474], [-16.763, 2.64, 14.474], [-19.557, 1.32, 14.474], [-2.794, 5.719, 14.474], [0.0, 0.0, 14.474], [-5.588, 4.399, 14.474], [-8.382, 3.08, 14.474], [-11.176, 1.76, 14.474], [-13.97, 0.44, 14.474], [-16.763, -0.88, 14.474], [-19.557, -2.2, 14.474], [-4.191, 1.54, 13.238], [-1.397, 2.86, 13.238], [-6.985, 0.22, 13.238], [-9.779, -1.1, 13.238], [-12.572, 4.619, 13.238], [-15.366, 3.299, 13.238], [-18.16, 1.98, 13.238], [-20.954, 0.66, 13.238], [-5.588, 4.399, 12.54], [-2.794, 5.719, 12.54], [-8.382, 3.08, 12.54], [-11.176, 1.76, 12.54], [-13.97, 0.44, 12.54], [-16.763, -0.88, 12.54], [-19.557, -2.2, 12.54], [0.0, 0.0, 12.54], [-3.338, 3.312, 11.306], [-0.544, 4.632, 11.306], [-6.131, 1.993, 11.306], [-8.925, 0.673, 11.306], [-11.719, -0.647, 11.306], [-14.513, -1.967, 11.306], [-17.307, 3.752, 11.306], [-20.101, 2.433, 11.306], [-5.044, -0.233, 11.306], [-2.25, 1.087, 11.306], [-7.838, 5.486, 11.306], [-10.632, 4.166, 11.306], [-13.426, 2.846, 11.306], [-16.22, 1.527, 11.306], [-19.014, 0.207, 11.306], [-21.808, -1.113, 11.306], [-4.191, 5.059, 11.303], [-1.397, 6.379, 11.303], [-6.985, 3.739, 11.303], [-9.779, 2.42, 11.303], [-12.572, 1.1, 11.303], [-15.366, -0.22, 11.303], [-18.16, -1.54, 11.303], [-20.954, -2.86, 11.303], [-4.191, 1.54, 11.303], [-1.397, 2.86, 11.303], [-6.985, 0.22, 11.303], [-9.779, -1.1, 11.303], [-12.572, 4.619, 11.303], [-15.366, 3.299, 11.303], [-18.16, 1.98, 11.303], [-20.954, 0.66, 11.303], [-5.588, 4.399, 10.049], [-2.794, 5.719, 10.049], [-8.382, 3.08, 10.049], [-11.176, 1.76, 10.049], [-13.97, 0.44, 10.049], [-16.763, -0.88, 10.049], [-19.557, -2.2, 10.049], [0.0, 0.0, 10.049], [-6.985, 0.22, 9.414], [-4.191, 1.54, 9.414], [-9.779, -1.1, 9.414], [-12.572, 4.619, 9.414], [-15.366, 3.299, 9.414], [-18.16, 1.98, 9.414], [-20.954, 0.66, 9.414], [-1.397, 2.86, 9.414], [-4.734, 6.172, 8.08], [-1.941, 0.453, 8.08], [-7.528, 4.852, 8.08], [-10.322, 3.532, 8.08], [-13.116, 2.213, 8.08], [-15.91, 0.893, 8.08], [-18.704, -0.427, 8.08], [-21.498, -1.747, 8.08], [-6.441, 2.627, 8.08], [-3.647, 3.946, 8.08], [-9.235, 1.307, 8.08], [-12.029, -0.013, 8.08], [-14.823, -1.333, 8.08], [-17.617, -2.652, 8.08], [-20.411, 3.066, 8.08], [-0.853, 5.266, 8.08], [-5.588, 0.88, 8.15], [-2.794, 2.2, 8.15], [-8.382, -0.44, 8.15], [-11.176, -1.76, 8.15], [-13.97, 3.959, 8.15], [-16.763, 2.64, 8.15], [-19.557, 1.32, 8.15], [0.0, 3.519, 8.15], [-5.588, 4.399, 8.15], [-2.794, 5.719, 8.15], [-8.382, 3.08, 8.15], [-11.176, 1.76, 8.15], [-13.97, 0.44, 8.15], [-16.763, -0.88, 8.15], [-19.557, -2.2, 8.15], [0.0, 0.0, 8.15], [-6.985, 0.22, 7.049], [-4.191, 1.54, 7.049], [-9.779, -1.1, 7.049], [-12.572, 4.619, 7.049], [-15.366, 3.299, 7.049], [-18.16, 1.98, 7.049], [-20.954, 0.66, 7.049], [-1.397, 2.86, 7.049]]}}], "run_times": ["starting structure from the learned potential PET-MAD, 2 runs (188 to 236 atoms): 136 to 182 s each on 16 vCPUs (AMD EPYC, Intel Xeon).", "r²SCAN+rVV10 relaxation in our DFT code, 2 runs (188 to 236 atoms): 2,253 to 3,714 s each on 60 vCPUs (AMD EPYC).", "r²SCAN+rVV10 single point in our DFT code, 2 runs (188 to 236 atoms): 345 to 489 s each on 60 vCPUs (AMD EPYC).", "r²SCAN+rVV10 single points on the whole and its two parts in our DFT code, 2 runs (188 to 236 atoms): 406 to 591 s each on 60 vCPUs (AMD EPYC)."]}